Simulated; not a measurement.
{"formula": "NiNbO4", "space_group": "C2/m", "property": "a calculation that gave no result", "of": {"calculation": "magnetocrystalline anisotropy", "settings": {"functional": "r2SCAN", "self-consistent": false}}, "method": {"name": "magnetocrystalline anisotropy, for the crystal as relaxed in r²SCAN+U (U = 2.4 eV on Ni)", "program": "dft"}, "notes": ["The remaining notes are on the crystal's structure and ground state.", "r²SCAN+U can choose the wrong magnetic order, or give one to a crystal that really has none."], "caution": "The crystal's structure or ground state is in some doubt; see the notes after the results.", "structure": {"cell": {"a": 12.49, "b": 3.823, "c": 6.468, "beta": 108.92}, "sites": [["Ni", "4i", 0.2034, 0, 0.3257], ["Nb", "4i", 0.1037, 0, 0.7317], ["O", "4i", 0.0534, 0, 0.3634], ["O", "4i", 0.1425, 0, 0.0244], ["O", "4i", 0.2617, 0, 0.6369], ["O", "4i", 0.3619, 0, 0.2992]], "relaxed_in": "r²SCAN+U (U = 2.4 eV on Ni)", "starting_structure": "a calculated one from the Alexandria database"}, "ground_state": {"method": "r²SCAN+U", "program": "dft", "energy_above_hull_meV_per_atom": 105, "magnetic_order": "ferromagnetic"}, "notes_on_the_results": {"notes": ["The anisotropy is not settled, since the spins' response to spin–orbit coupling could not be solved.", "The remaining notes are on the crystal's structure and ground state.", "The crystal comes out as a metal with its U, which suits insulators: a U favours moments, and an order of charges or orbitals that would open a gap can be missed."]}, "run_times": {"this_calculation": ["r²SCAN single point with force-theorem magnetic anisotropy, stopped by an error (12 atoms, 270 k-points, spin-polarised): 54 s on 16 vCPUs (Intel Xeon)."]}}